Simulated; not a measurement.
{"formula": "CaTiSiO5", "space_group": "C2/c", "property": "the elastic constants, and the bulk, shear and Young's moduli", "method": {"name": "small strains, starting from the crystal as relaxed in rVV10", "program": "VASP 6.6.1", "run_in": "rVV10", "as_run": ["VASP strained the relaxed crystal, in rVV10."], "by_quantity": ["bulk modulus: rVV10, Hill's mean"], "in_general": "The cell is strained slightly along each independent direction, its atoms are relaxed, and the elastic constants are read from the stresses, in the ground state's own method and magnetic order. The moduli are Hill's means for a dense polycrystal at 0 K. They say how a perfect crystal gives at first, and nothing of when it yields or breaks. Our DFT code, VASP or ABINIT gives the forces and stresses, and our own scripts fit the constants to them. Outside our DFT code they also relax the atoms, and they correct VASP's stress for its cutoff."}, "notes": ["VASP strained the relaxed crystal, in rVV10."], "values": {"bulk_modulus_in_GPa": 127, "shear_modulus_in_GPa": 69, "Young's_modulus_in_GPa": 175}, "structure": {"cell": {"a": 6.621, "b": 8.785, "c": 7.094, "beta": 113.8}, "sites": [["Ca", "4e", 0, 0.3293, 0.25], ["Ti", "4a", 0, 0, 0], ["Si", "4e", 0, 0.6804, 0.25], ["O", "4e", 0, 0.0708, 0.25], ["O", "8f", 0.1026, 0.2131, 0.617], ["O", "8f", 0.1846, 0.4362, 0.9119]], "relaxed_in": "rVV10", "starting_structure": "a calculated one from the Materials Project"}, "notes_on_the_results": {"notes": ["Elastic constants in GPa (atoms relaxed under strains of about 1%, x along a and y in the plane of a and b): C₁₁ = 194, C₁₂ = 75.5, C₁₃ = 62.6, C₂₂ = 303, C₂₃ = 85.0, C₃₃ = 238, C₄₄ = 49.9, C₅₅ = 98.0, C₆₆ = 64.1, C₁₅ = 43.5, C₂₅ = 7.6, C₃₅ = −16.7, C₄₆ = 24.5.", "A polycrystal, by Hill's mean: bulk modulus 127 GPa, shear modulus 68.8 GPa, Young's modulus 175 GPa, Poisson's ratio 0.27."]}, "run_times": {"this_calculation": ["The learned potential PET-OMat, finite-difference Hessian to precondition DFT's relaxation, 9 runs (16 atoms): 12 to 15 s each on 4 vCPUs (AMD EPYC), summing to 2.0 min.", "VASP, rVV10 relaxation in a fixed cell for the elastic constants, 9 runs (16 atoms, 96 k-points): from 2.5 min to 10 min (both of those: 3 steps) on 32 vCPUs, summing to 36 min.", "Together these used 19 vCPU-hours."]}}